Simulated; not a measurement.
{"formula": "Ca5(PO4)3Br", "space_group": "P6_3/m", "property": "orbital make-up of the electronic states", "method": {"name": "r²SCAN, with Löwdin's projections of the states", "program": "our DFT code", "known_error": "In our tests on 61 crystals, our DFT code and VASP agreed within 0.05 eV on a centre and 1 point on a share nine times in ten, but another choice of orbitals often changes a share by 10 to 60% of itself, and typically moves a centre by 0.1 eV, or by 0.3 for an early metal's d and 0.7 for a metal's p."}, "notes": ["Our DFT code projects the states on free atoms' orbitals, made orthogonal by Löwdin's method, and our own script averages over energy, so counts and shares are approximate.", "A shell's centre is the mean energy of the middle 80% of its filled states, over all its element's atoms, and its marks are the means around their 10% and 90% points. Its count includes its share of the bonds, so a formally empty shell has one too.", "What a shell has below the lowest energy that is counted, as in the 2s bands of N, O and F, is left out, so its count can be short.", "Energies are from the valence-band top, and states are counted down to −12 eV. A shell may have gaps between its marks, so its centre is a mean and needn't be a level. Weight in a distant band can pull a mark far out, and the centre too.", "The shares of the highest filled and the lowest empty state are means over any states that are degenerate with them. Those within 0.3 eV can differ, since a flatter band nearby can outweigh that state.", "The rest of the states lies in shells that aren't named, such as most elements' outer s, or in no orbital, as between the atoms. At the lowest empty state it is so large that the named shells are a poor description. Most metals' empty p shells aren't projected on, so their neighbours' counts and shares take in part of that weight.", "The empty d shell of Ca is projected on for the shares, and not for the counts.", "The d shell of Ca is wide enough to take in part of the neighbours' states, so its weight in the filled states can be too high.", "These states are calculated without spin–orbit coupling, which would split Br 4p.", "The remaining notes are on the crystal's structure and ground state.", "The gap in r²SCAN is typically 20 to 30% too narrow, by our tests."], "structure": {"cell": {"a": 9.811, "c": 6.688}, "sites": [["Ca", "4f", "1/3", "2/3", 0.0055], ["Ca", "6h", 0.2706, 0.0207, 0.25], ["P", "6h", 0.4147, 0.3806, 0.25], ["O", "6h", 0.1422, 0.6404, 0.25], ["O", "6h", 0.5368, 0.1343, 0.25], ["O", "12i", 0.0852, 0.3583, 0.5642], ["Br", "2b", 0, 0, 0]], "relaxed_in": "r²SCAN", "starting_structure": "a calculated one from the Materials Cloud three-dimensional crystals database, as copied in the data set Massive Atomic Diversity"}, "values": {"filled_shells": {"P 3p": {"electrons_per_atom": 1.0, "centre_eV": -5.25, "lower_mark_eV": -5.7, "upper_mark_eV": -3.6}, "O 2p": {"electrons_per_atom": 5.2, "centre_eV": -2.95, "lower_mark_eV": -6.0, "upper_mark_eV": -1.0}, "Br 4p": {"electrons_per_atom": 5.7, "centre_eV": -1.86, "lower_mark_eV": -3.4, "upper_mark_eV": -0.5}}, "shares_within_0.3_eV_of_the_valence_band_top_percent": {"Br 4p": 89, "O 2p": 7, "Ca 3d": 4, "the rest": 1}, "shares_within_0.3_eV_of_the_conduction_band_bottom_percent": {"Ca 3d": 59, "O 2p": 4, "P 3p": 2, "the rest": 35}, "shares_of_the_highest_filled_state_percent": {"Br 4p": 93, "Ca 3d": 4, "O 2p": 3}, "shares_of_the_lowest_empty_state_percent": {"Ca 3d": 10, "P 3p": 2, "O 2p": 2, "the rest": 87}}, "ground_state": {"method": "r²SCAN", "program": "our DFT code", "energy_above_hull_meV_per_atom": 0, "magnetic_order": "none"}, "run_times": {"this_property": ["Our DFT code, r²SCAN single point with density of states, 2 runs (42 atoms, 36 k-points, 441-point k-mesh for the density of states): 43 to 46 s each on 16 vCPUs (AMD EPYC).", "Of these, the runs added for the analysis of the shells (methods run: r²SCAN) used 12 vCPU-minutes.", "Of these, the runs added for the analysis of the band edges (methods run: r²SCAN) used 11 vCPU-minutes.", "A calculation may also rest on runs that weren't added for it."]}}